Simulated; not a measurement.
{"material": "amorphous Zr₀.₉Sn₀.₁O₂ on 4H-SiC", "family": "amorphous insulators on GaN and silicon carbide", "design": {"channel": "4H-SiC", "host": "Zr", "guest": "Sn", "share": 0.1, "nitrogen": 0}, "what": "one periodic stack of amorphous Zr₀.₉Sn₀.₁O₂ and 4H-SiC(0001), with two interfaces", "formula": "Sn3Zr28C120H24O74Si120", "method": "Quenched from the melt with the learned potential PET-MAD, and partly relaxed in r²SCAN with the channel's inner planes held. The barriers use this stack's line-up, HSE06 edges for the channel, and dielectric-dependent PBE0 edges for the vibrating glass. The channel is two mirrored halves, whose backs are capped with hydrogen and face each other across a gap.", "check_against_measurements": {"summary": "Barriers for holes were compared with 18 photoemission values from three groups, mostly of simple oxides on GaN. A change of insulator within one group's values was 0.63 eV off, against 1.03 eV for predicting no change, but among the metal oxides alone it was hardly better than predicting no change. Barriers for electrons failed the same check (1.6 eV off, no better than no change), and oxynitrides, the interface's own dipole and the other properties are unchecked.", "properties": {"barrier for holes": {"bar": "missed, with an error in a change of 0.63 eV, where 0.5 was allowed and predicting no change gives 1.03", "least_change_taken_as_resolved": "0.65 eV"}}, "failed": {"barrier for electrons": "an error in a change of 1.63 eV, against a bar of 0.50 and 1.60 for predicting no change"}}, "known_limit": "Against 12 measured cases on GaN and SiC, ten of this method's conduction edges were within about 0.8 eV, as often high as low. MgO's was about 3 eV too low, and that of an oxide of Al and Ti 1.5 eV too high. So a change in the barrier for electrons between insulators was no better than predicting none.", "caveats": ["By our own rule, a cell is partly crystallised if its cations' strongest Bragg peak is over half a perfect crystal's. Glassy ones have 0.15 to 0.4 of it, and some lie between.", "The hybrid's gaps of these glasses can miss those of real films by about 2 eV either way. Silica's is 9.9 eV against a measured 8.9 (Afanas'ev and Stesmans, 2000), and MgO's barriers on GaN are 2.3 eV for holes and 0.1 for electrons, against a measured 1.2 and 2.8 (Supardan and colleagues, 2019)."], "quench_ps": 13.8, "partly_crystallised": false, "strongest_bragg_peak_of_the_cations": 0.259, "barriers_ev": {"electrons": 0.719, "holes": 1.296}, "r2scan_gap_at_one_k_point_ev": 0.0, "largest_force_left_ev_angstrom": 0.053, "structure_from_learned_potential": {"lattice_angstrom": [[9.228, 5.328, 0.0], [-9.228, 5.328, 0.0], [0.0, 0.0, 43.918]], "sites_fractional": [["Si", 0.0042, 0.5073, 0.6246], ["Si", 0.1684, 0.8411, 0.6248], ["Si", 0.0067, 0.0092, 0.6254], ["Si", 0.1704, 0.3402, 0.6256], ["Si", 0.3393, 0.6733, 0.6246], ["Si", 0.3385, 0.1771, 0.6234], ["Si", 0.5049, 0.5088, 0.6241], ["Si", 0.6715, 0.8408, 0.6237], ["Si", 0.4978, 0.0056, 0.6249], ["Si", 0.6702, 0.3381, 0.6231], ["Si", 0.8365, 0.6731, 0.6235], ["Si", 0.8337, 0.1735, 0.6262], ["C", 0.1712, 0.6734, 0.6104], ["C", 0.3334, 0.006, 0.6094], ["C", 0.17, 0.1749, 0.6095], ["C", 0.3361, 0.5052, 0.6101], ["C", 0.5028, 0.8398, 0.61], ["C", 0.5056, 0.3422, 0.6091], ["C", 0.6701, 0.6731, 0.6091], ["C", 0.8383, 0.0082, 0.6109], ["C", 0.6671, 0.1694, 0.6099], ["C", 0.8377, 0.5055, 0.6094], ["C", 0.0028, 0.8403, 0.6098], ["C", 0.0027, 0.3388, 0.6108], ["Si", 0.1675, 0.6678, 0.5672], ["Si", 0.333, 0.0008, 0.5669], ["Si", 0.1669, 0.1681, 0.567], ["Si", 0.3335, 0.5004, 0.5671], ["Si", 0.5002, 0.8344, 0.5671], ["Si", 0.5008, 0.3349, 0.5667], ["Si", 0.6671, 0.6675, 0.5666], ["Si", 0.8345, 0.0018, 0.5675], ["Si", 0.6666, 0.1666, 0.5671], ["Si", 0.8342, 0.5008, 0.5668], ["Si", 0.0006, 0.8349, 0.567], ["Si", 0.0004, 0.3339, 0.5675], ["C", 0.1667, 0.5, 0.5525], ["C", 0.3333, 0.8333, 0.5525], ["C", 0.1667, 1.0, 0.5525], ["C", 0.3333, 0.3333, 0.5525], ["C", 0.5, 0.6667, 0.5525], ["C", 0.5, 0.1667, 0.5525], ["C", 0.6667, 0.5, 0.5525], ["C", 0.8333, 0.8333, 0.5525], ["C", 0.6667, 1.0, 0.5525], ["C", 0.8333, 0.3333, 0.5525], ["C", 0.0, 0.6667, 0.5525], ["C", 0.0, 0.1667, 0.5525], ["Si", 0.1667, 0.5, 0.5093], ["Si", 0.3333, 0.8333, 0.5093], ["Si", 0.1667, 1.0, 0.5093], ["Si", 0.3333, 0.3333, 0.5093], ["Si", 0.5, 0.6667, 0.5093], ["Si", 0.5, 0.1667, 0.5093], ["Si", 0.6667, 0.5, 0.5093], ["Si", 0.8333, 0.8333, 0.5093], ["Si", 0.6667, 1.0, 0.5093], ["Si", 0.8333, 0.3333, 0.5093], ["Si", 0.0, 0.6667, 0.5093], ["Si", 0.0, 0.1667, 0.5093], ["C", 0.1667, 0.6667, 0.495], ["C", 0.3333, 0.0, 0.495], ["C", 0.1667, 0.1667, 0.495], ["C", 0.3333, 0.5, 0.495], ["C", 0.5, 0.8333, 0.495], ["C", 0.5, 0.3333, 0.495], ["C", 0.6667, 0.6667, 0.495], ["C", 0.8333, 0.0, 0.495], ["C", 0.6667, 0.1667, 0.495], ["C", 0.8333, 0.5, 0.495], ["C", 0.0, 0.8333, 0.495], ["C", 0.0, 0.3333, 0.495], ["Si", 0.1667, 0.6667, 0.452], ["Si", 0.3333, 0.0, 0.452], ["Si", 0.1667, 0.1667, 0.452], ["Si", 0.3333, 0.5, 0.452], ["Si", 0.5, 0.8333, 0.452], ["Si", 0.5, 0.3333, 0.452], ["Si", 0.6667, 0.6667, 0.452], ["Si", 0.8333, 0.0, 0.452], ["Si", 0.6667, 0.1667, 0.452], ["Si", 0.8333, 0.5, 0.452], ["Si", 0.0, 0.8333, 0.452], ["Si", 0.0, 0.3333, 0.452], ["C", 1.0, 0.5, 0.4378], ["C", 0.1667, 0.8333, 0.4378], ["C", 0.0, 0.0, 0.4378], ["C", 0.1667, 0.3333, 0.4378], ["C", 0.3333, 0.6667, 0.4378], ["C", 0.3333, 0.1667, 0.4378], ["C", 0.5, 0.5, 0.4378], ["C", 0.6667, 0.8333, 0.4378], ["C", 0.5, 1.0, 0.4378], ["C", 0.6667, 0.3333, 0.4378], ["C", 0.8333, 0.6667, 0.4378], ["C", 0.8333, 0.1667, 0.4378], ["Si", 1.0, 0.5, 0.3947], ["Si", 0.1667, 0.8333, 0.3947], ["Si", 0.0, 0.0, 0.3947], ["Si", 0.1667, 0.3333, 0.3947], ["Si", 0.3333, 0.6667, 0.3947], ["Si", 0.3333, 0.1667, 0.3947], ["Si", 0.5, 0.5, 0.3947], ["Si", 0.6667, 0.8333, 0.3947], ["Si", 0.5, 1.0, 0.3947], ["Si", 0.6667, 0.3333, 0.3947], ["Si", 0.8333, 0.6667, 0.3947], ["Si", 0.8333, 0.1667, 0.3947], ["C", 0.1667, 0.6667, 0.3803], ["C", 0.3333, 0.0, 0.3803], ["C", 0.1667, 0.1667, 0.3803], ["C", 0.3333, 0.5, 0.3803], ["C", 0.5, 0.8333, 0.3803], ["C", 0.5, 0.3333, 0.3803], ["C", 0.6667, 0.6667, 0.3803], ["C", 0.8333, 0.0, 0.3803], ["C", 0.6667, 0.1667, 0.3803], ["C", 0.8333, 0.5, 0.3803], ["C", 0.0, 0.8333, 0.3803], ["C", 0.0, 0.3333, 0.3803], ["H", 0.1667, 0.6667, 0.3559], ["H", 0.3333, 0.0, 0.3559], ["H", 0.1667, 0.1667, 0.3559], ["H", 0.3333, 0.5, 0.3559], ["H", 0.5, 0.8333, 0.3559], ["H", 0.5, 0.3333, 0.3559], ["H", 0.6667, 0.6667, 0.3559], ["H", 0.8333, 0.0, 0.3559], ["H", 0.6667, 0.1667, 0.3559], ["H", 0.8333, 0.5, 0.3559], ["H", 0.0, 0.8333, 0.3559], ["H", 0.0, 0.3333, 0.3559], ["Si", 0.9952, 0.4957, 0.0005], ["Si", 0.1692, 0.8321, 0.998], ["Si", 0.0013, 0.0021, 0.9954], ["Si", 0.1636, 0.333, 0.9992], ["Si", 0.3311, 0.6631, 0.0002], ["Si", 0.3331, 0.1661, 0.9997], ["Si", 0.4982, 0.4981, 0.0002], ["Si", 0.6663, 0.8295, 1.0], ["Si", 0.4967, 0.9991, 0.9993], ["Si", 0.6618, 0.3281, 0.001], ["Si", 0.8313, 0.6616, 0.9988], ["Si", 0.832, 0.1657, 0.0013], ["C", 0.1644, 0.6639, 0.014], ["C", 0.332, 0.9987, 0.0143], ["C", 0.1651, 0.166, 0.013], ["C", 0.3314, 0.4979, 0.0146], ["C", 0.4987, 0.8321, 0.0138], ["C", 0.4979, 0.3323, 0.0149], ["C", 0.6665, 0.6645, 0.0143], ["C", 0.8339, 0.9973, 0.0136], ["C", 0.6629, 0.1627, 0.0151], ["C", 0.8302, 0.4965, 0.0149], ["C", 0.0001, 0.8332, 0.0115], ["C", 0.9986, 0.3321, 0.0152], ["Si", 0.1662, 0.6664, 0.057], ["Si", 0.3331, 0.9997, 0.057], ["Si", 0.1658, 0.1661, 0.0564], ["Si", 0.3328, 0.4994, 0.0572], ["Si", 0.4998, 0.8334, 0.057], ["Si", 0.4995, 0.3332, 0.0574], ["Si", 0.667, 0.6664, 0.0571], ["Si", 0.8341, 0.9992, 0.0567], ["Si", 0.6656, 0.1657, 0.0575], ["Si", 0.8328, 0.4995, 0.0573], ["Si", 0.0002, 0.834, 0.0558], ["Si", 0.0, 0.3333, 0.0575], ["C", 0.1667, 0.5, 0.0715], ["C", 0.3333, 0.8333, 0.0715], ["C", 0.1667, 1.0, 0.0715], ["C", 0.3333, 0.3333, 0.0715], ["C", 0.5, 0.6667, 0.0715], ["C", 0.5, 0.1667, 0.0715], ["C", 0.6667, 0.5, 0.0715], ["C", 0.8333, 0.8333, 0.0715], ["C", 0.6667, 1.0, 0.0715], ["C", 0.8333, 0.3333, 0.0715], ["C", 0.0, 0.6667, 0.0715], ["C", 0.0, 0.1667, 0.0715], ["Si", 0.1667, 0.5, 0.1147], ["Si", 0.3333, 0.8333, 0.1147], ["Si", 0.1667, 1.0, 0.1147], ["Si", 0.3333, 0.3333, 0.1147], ["Si", 0.5, 0.6667, 0.1147], ["Si", 0.5, 0.1667, 0.1147], ["Si", 0.6667, 0.5, 0.1147], ["Si", 0.8333, 0.8333, 0.1147], ["Si", 0.6667, 1.0, 0.1147], ["Si", 0.8333, 0.3333, 0.1147], ["Si", 0.0, 0.6667, 0.1147], ["Si", 0.0, 0.1667, 0.1147], ["C", 0.1667, 0.6667, 0.129], ["C", 0.3333, 0.0, 0.129], ["C", 0.1667, 0.1667, 0.129], ["C", 0.3333, 0.5, 0.129], ["C", 0.5, 0.8333, 0.129], ["C", 0.5, 0.3333, 0.129], ["C", 0.6667, 0.6667, 0.129], ["C", 0.8333, 0.0, 0.129], ["C", 0.6667, 0.1667, 0.129], ["C", 0.8333, 0.5, 0.129], ["C", 0.0, 0.8333, 0.129], ["C", 0.0, 0.3333, 0.129], ["Si", 0.1667, 0.6667, 0.172], ["Si", 0.3333, 0.0, 0.172], ["Si", 0.1667, 0.1667, 0.172], ["Si", 0.3333, 0.5, 0.172], ["Si", 0.5, 0.8333, 0.172], ["Si", 0.5, 0.3333, 0.172], ["Si", 0.6667, 0.6667, 0.172], ["Si", 0.8333, 0.0, 0.172], ["Si", 0.6667, 0.1667, 0.172], ["Si", 0.8333, 0.5, 0.172], ["Si", 0.0, 0.8333, 0.172], ["Si", 0.0, 0.3333, 0.172], ["C", 1.0, 0.5, 0.1862], ["C", 0.1667, 0.8333, 0.1862], ["C", 0.0, 0.0, 0.1862], ["C", 0.1667, 0.3333, 0.1862], ["C", 0.3333, 0.6667, 0.1862], ["C", 0.3333, 0.1667, 0.1862], ["C", 0.5, 0.5, 0.1862], ["C", 0.6667, 0.8333, 0.1862], ["C", 0.5, 1.0, 0.1862], ["C", 0.6667, 0.3333, 0.1862], ["C", 0.8333, 0.6667, 0.1862], ["C", 0.8333, 0.1667, 0.1862], ["Si", 1.0, 0.5, 0.2293], ["Si", 0.1667, 0.8333, 0.2293], ["Si", 0.0, 0.0, 0.2293], ["Si", 0.1667, 0.3333, 0.2293], ["Si", 0.3333, 0.6667, 0.2293], ["Si", 0.3333, 0.1667, 0.2293], ["Si", 0.5, 0.5, 0.2293], ["Si", 0.6667, 0.8333, 0.2293], ["Si", 0.5, 1.0, 0.2293], ["Si", 0.6667, 0.3333, 0.2293], ["Si", 0.8333, 0.6667, 0.2293], ["Si", 0.8333, 0.1667, 0.2293], ["C", 0.1667, 0.6667, 0.2437], ["C", 0.3333, 0.0, 0.2437], ["C", 0.1667, 0.1667, 0.2437], ["C", 0.3333, 0.5, 0.2437], ["C", 0.5, 0.8333, 0.2437], ["C", 0.5, 0.3333, 0.2437], ["C", 0.6667, 0.6667, 0.2437], ["C", 0.8333, 0.0, 0.2437], ["C", 0.6667, 0.1667, 0.2437], ["C", 0.8333, 0.5, 0.2437], ["C", 0.0, 0.8333, 0.2437], ["C", 0.0, 0.3333, 0.2437], ["H", 0.1667, 0.6667, 0.2681], ["H", 0.3333, 0.0, 0.2681], ["H", 0.1667, 0.1667, 0.2681], ["H", 0.3333, 0.5, 0.2681], ["H", 0.5, 0.8333, 0.2681], ["H", 0.5, 0.3333, 0.2681], ["H", 0.6667, 0.6667, 0.2681], ["H", 0.8333, 0.0, 0.2681], ["H", 0.6667, 0.1667, 0.2681], ["H", 0.8333, 0.5, 0.2681], ["H", 0.0, 0.8333, 0.2681], ["H", 0.0, 0.3333, 0.2681], ["O", 0.3058, 0.5819, 0.9089], ["Zr", 0.9853, 0.5945, 0.8709], ["O", 0.275, 0.1469, 0.9025], ["O", 0.3302, 0.6581, 0.9626], ["Zr", 0.6906, 0.7009, 0.8196], ["O", 0.0017, 0.1689, 0.7937], ["Zr", 0.3356, 0.9173, 0.697], ["Zr", 0.6875, 0.0103, 0.9359], ["O", 0.2455, 0.3754, 0.8301], ["O", 0.4325, 0.7152, 0.8461], ["O", 0.1754, 0.7036, 0.7085], ["Zr", 0.7869, 0.2864, 0.6984], ["O", 0.154, 0.3421, 0.9625], ["O", 0.8795, 0.3459, 0.7938], ["O", 0.8264, 0.163, 0.9649], ["O", 0.8424, 0.6742, 0.6602], ["Zr", 0.5, 0.643, 0.9316], ["Zr", 0.8016, 0.4747, 0.9354], ["Zr", 0.5853, 0.9613, 0.7511], ["Zr", 0.3789, 0.5585, 0.7659], ["O", 0.3544, 0.5718, 0.7209], ["O", 0.6395, 0.1421, 0.9119], ["O", 0.1865, 0.1024, 0.8324], ["O", 0.6153, 0.6306, 0.7768], ["Zr", 0.0673, 0.1082, 0.9141], ["O", 0.6946, 0.8617, 0.7325], ["Zr", 0.9574, 0.0306, 0.8292], ["Zr", 0.6326, 0.461, 0.869], ["O", 0.6473, 0.6149, 0.7154], ["O", 0.7744, 0.1546, 0.7354], ["Sn", 0.8005, 0.2094, 0.8796], ["O", 0.0209, 0.9873, 0.8759], ["O", 0.8025, 0.3817, 0.8539], ["Zr", 0.6803, 0.2549, 0.8138], ["Sn", 0.2239, 0.8884, 0.7853], ["O", 0.3554, 0.9527, 0.8268], ["O", 0.0298, 0.028, 0.662], ["O", 0.639, 0.0972, 0.8496], ["O", 0.5249, 0.5598, 0.8923], ["O", 0.1933, 0.8328, 0.9617], ["O", 0.4856, 0.862, 0.71], ["O", 0.3445, 0.1675, 0.9631], ["O", 0.5162, 0.8321, 0.9164], ["O", 0.3716, 0.3733, 0.7722], ["Zr", 0.4578, 0.1615, 0.9273], ["O", 0.8207, 0.6372, 0.9622], ["O", 0.7939, 0.6173, 0.8407], ["O", 0.1747, 0.3501, 0.6635], ["O", 0.5094, 0.2699, 0.8446], ["O", 0.4755, 0.0028, 0.6613], ["Zr", 0.4149, 0.2011, 0.7462], ["O", 0.9371, 0.1993, 0.848], ["O", 0.6702, 0.8378, 0.6604], ["O", 0.6586, 0.8223, 0.9624], ["O", 0.4718, 0.7827, 0.7822], ["O", 0.6741, 0.3411, 0.66], ["O", 0.0138, 0.5171, 0.6621], ["O", 0.9989, 0.3946, 0.7169], ["Zr", 0.3662, 0.2772, 0.8129], ["O", 0.1631, 0.8395, 0.6621], ["Zr", 0.9753, 0.6802, 0.6937], ["O", 0.2717, 0.1001, 0.7802], ["O", 0.9115, 0.3865, 0.9073], ["O", 0.8114, 0.4889, 0.7075], ["O", 0.1623, 0.4587, 0.7757], ["O", 0.3506, 0.9629, 0.9011], ["Zr", 0.3035, 0.7952, 0.9282], ["O", 0.9815, 0.4859, 0.9633], ["O", 0.9572, 0.7878, 0.7283], ["O", 0.8261, 0.1875, 0.6629], ["O", 0.0077, 0.0163, 0.9582], ["O", 0.8484, 0.0735, 0.9053], ["Zr", 0.108, 0.4457, 0.9288], ["O", 0.5954, 0.3586, 0.9106], ["O", 0.6345, 0.0648, 0.7923], ["O", 0.5106, 0.5092, 0.8359], ["O", 0.2533, 0.0425, 0.7129], ["O", 0.0964, 0.7917, 0.8565], ["O", 0.8788, 0.8496, 0.7931], ["O", 0.496, 0.0004, 0.9614], ["Zr", 0.9838, 0.2592, 0.7534], ["O", 0.1239, 0.522, 0.8527], ["O", 0.7325, 0.896, 0.8353], ["O", 0.5159, 0.5245, 0.6614], ["Zr", 0.3425, 0.5273, 0.8639], ["O", 0.4958, 0.5067, 0.9634], ["Zr", 0.5211, 0.9106, 0.8265], ["Zr", 0.0544, 0.3746, 0.8191], ["Zr", 0.2283, 0.9956, 0.8657], ["O", 0.6516, 0.3172, 0.9641], ["O", 0.5542, 0.2872, 0.785], ["Zr", 0.1789, 0.5214, 0.6927], ["O", 0.3459, 0.6676, 0.6621], ["O", 0.4088, 0.99, 0.7474], ["O", 0.3919, 0.327, 0.7133], ["O", 0.0846, 0.195, 0.7269], ["O", 0.3478, 0.199, 0.6596], ["O", 0.5836, 0.2418, 0.7152], ["O", 0.8231, 0.5886, 0.8975], ["Sn", 0.7886, 0.76, 0.7506], ["Zr", 0.1872, 0.1667, 0.6913], ["O", 0.1247, 0.3071, 0.9007], ["Zr", 0.5531, 0.7231, 0.6949], ["Zr", 0.589, 0.425, 0.6928], ["O", 0.11, 0.648, 0.9108]]}, "structure_after_r2scan": {"lattice_angstrom": [[9.228, 5.328, 0.0], [-9.228, 5.328, 0.0], [0.0, 0.0, 43.918]], "sites_fractional": [["Si", 0.0029, 0.5053, 0.6247], ["Si", 0.1671, 0.8384, 0.6249], ["Si", 0.0054, 0.0067, 0.6255], ["Si", 0.1692, 0.3381, 0.6256], ["Si", 0.3376, 0.6708, 0.6248], ["Si", 0.3385, 0.1758, 0.6238], ["Si", 0.504, 0.5071, 0.6243], ["Si", 0.6703, 0.8388, 0.6242], ["Si", 0.497, 0.0035, 0.6252], ["Si", 0.6692, 0.3361, 0.6233], ["Si", 0.8354, 0.6712, 0.6239], ["Si", 0.8329, 0.1717, 0.6262], ["C", 0.1696, 0.6709, 0.6104], ["C", 0.3316, 0.0038, 0.6097], ["C", 0.1686, 0.1722, 0.6097], ["C", 0.3346, 0.5026, 0.6101], ["C", 0.5011, 0.8372, 0.6102], ["C", 0.5042, 0.34, 0.6092], ["C", 0.6688, 0.6711, 0.6093], ["C", 0.8364, 0.0056, 0.6109], ["C", 0.6653, 0.1669, 0.6099], ["C", 0.8359, 0.5031, 0.6096], ["C", 0.0009, 0.8374, 0.6099], ["C", 0.001, 0.3363, 0.6108], ["Si", 0.1677, 0.6678, 0.5673], ["Si", 0.3332, 0.0008, 0.567], ["Si", 0.1673, 0.1681, 0.5671], ["Si", 0.3337, 0.5004, 0.5672], ["Si", 0.5004, 0.8344, 0.5672], ["Si", 0.5012, 0.3351, 0.5667], ["Si", 0.6674, 0.6676, 0.5668], ["Si", 0.8345, 0.0017, 0.5676], ["Si", 0.6667, 0.1665, 0.5671], ["Si", 0.8343, 0.5009, 0.5669], ["Si", 0.0007, 0.8347, 0.5671], ["Si", 0.0005, 0.334, 0.5675], ["C", 0.1667, 0.5, 0.5525], ["C", 0.3333, 0.8333, 0.5525], ["C", 0.1667, 1.0, 0.5525], ["C", 0.3333, 0.3333, 0.5525], ["C", 0.5, 0.6667, 0.5525], ["C", 0.5, 0.1667, 0.5525], ["C", 0.6667, 0.5, 0.5525], ["C", 0.8333, 0.8333, 0.5525], ["C", 0.6667, 1.0, 0.5525], ["C", 0.8333, 0.3333, 0.5525], ["C", 0.0, 0.6667, 0.5525], ["C", 0.0, 0.1667, 0.5525], ["Si", 0.1667, 0.5, 0.5093], ["Si", 0.3333, 0.8333, 0.5093], ["Si", 0.1667, 1.0, 0.5093], ["Si", 0.3333, 0.3333, 0.5093], ["Si", 0.5, 0.6667, 0.5093], ["Si", 0.5, 0.1667, 0.5093], ["Si", 0.6667, 0.5, 0.5093], ["Si", 0.8333, 0.8333, 0.5093], ["Si", 0.6667, 1.0, 0.5093], ["Si", 0.8333, 0.3333, 0.5093], ["Si", 0.0, 0.6667, 0.5093], ["Si", 0.0, 0.1667, 0.5093], ["C", 0.1667, 0.6667, 0.495], ["C", 0.3333, 0.0, 0.495], ["C", 0.1667, 0.1667, 0.495], ["C", 0.3333, 0.5, 0.495], ["C", 0.5, 0.8333, 0.495], ["C", 0.5, 0.3333, 0.495], ["C", 0.6667, 0.6667, 0.495], ["C", 0.8333, 0.0, 0.495], ["C", 0.6667, 0.1667, 0.495], ["C", 0.8333, 0.5, 0.495], ["C", 0.0, 0.8333, 0.495], ["C", 0.0, 0.3333, 0.495], ["Si", 0.1667, 0.6667, 0.452], ["Si", 0.3333, 0.0, 0.452], ["Si", 0.1667, 0.1667, 0.452], ["Si", 0.3333, 0.5, 0.452], ["Si", 0.5, 0.8333, 0.452], ["Si", 0.5, 0.3333, 0.452], ["Si", 0.6667, 0.6667, 0.452], ["Si", 0.8333, 0.0, 0.452], ["Si", 0.6667, 0.1667, 0.452], ["Si", 0.8333, 0.5, 0.452], ["Si", 0.0, 0.8333, 0.452], ["Si", 0.0, 0.3333, 0.452], ["C", 1.0, 0.5, 0.4378], ["C", 0.1667, 0.8333, 0.4378], ["C", 0.0, 0.0, 0.4378], ["C", 0.1667, 0.3333, 0.4378], ["C", 0.3333, 0.6667, 0.4378], ["C", 0.3333, 0.1667, 0.4378], ["C", 0.5, 0.5, 0.4378], ["C", 0.6667, 0.8333, 0.4378], ["C", 0.5, 1.0, 0.4378], ["C", 0.6667, 0.3333, 0.4378], ["C", 0.8333, 0.6667, 0.4378], ["C", 0.8333, 0.1667, 0.4378], ["Si", 1.0, 0.5, 0.3947], ["Si", 0.1667, 0.8333, 0.3947], ["Si", 0.0, 0.0, 0.3947], ["Si", 0.1667, 0.3333, 0.3947], ["Si", 0.3333, 0.6667, 0.3947], ["Si", 0.3333, 0.1667, 0.3947], ["Si", 0.5, 0.5, 0.3947], ["Si", 0.6667, 0.8333, 0.3947], ["Si", 0.5, 1.0, 0.3947], ["Si", 0.6667, 0.3333, 0.3947], ["Si", 0.8333, 0.6667, 0.3947], ["Si", 0.8333, 0.1667, 0.3947], ["C", 0.1667, 0.6667, 0.3803], ["C", 0.3333, 0.0, 0.3803], ["C", 0.1667, 0.1667, 0.3803], ["C", 0.3333, 0.5, 0.3803], ["C", 0.5, 0.8333, 0.3803], ["C", 0.5, 0.3333, 0.3803], ["C", 0.6667, 0.6667, 0.3803], ["C", 0.8333, 0.0, 0.3803], ["C", 0.6667, 0.1667, 0.3803], ["C", 0.8333, 0.5, 0.3803], ["C", 0.0, 0.8333, 0.3803], ["C", 0.0, 0.3333, 0.3803], ["H", 0.1667, 0.6667, 0.3559], ["H", 0.3333, 0.0, 0.3559], ["H", 0.1667, 0.1667, 0.3559], ["H", 0.3333, 0.5, 0.3559], ["H", 0.5, 0.8333, 0.3559], ["H", 0.5, 0.3333, 0.3559], ["H", 0.6667, 0.6667, 0.3559], ["H", 0.8333, 0.0, 0.3559], ["H", 0.6667, 0.1667, 0.3559], ["H", 0.8333, 0.5, 0.3559], ["H", 0.0, 0.8333, 0.3559], ["H", 0.0, 0.3333, 0.3559], ["Si", 0.9953, 0.4933, 0.0002], ["Si", 0.1692, 0.8301, 0.9978], ["Si", 0.0012, 0.9999, 0.9955], ["Si", 0.1639, 0.3308, 0.9993], ["Si", 0.3311, 0.6609, 0.9999], ["Si", 0.3332, 0.1642, 0.9995], ["Si", 0.4982, 0.4961, 0.0], ["Si", 0.6658, 0.8268, 0.9997], ["Si", 0.4967, 0.997, 0.9992], ["Si", 0.6617, 0.3258, 0.001], ["Si", 0.8309, 0.659, 0.9984], ["Si", 0.8315, 0.1634, 0.001], ["C", 0.1636, 0.6611, 0.0138], ["C", 0.3311, 0.9961, 0.0143], ["C", 0.1644, 0.1632, 0.0131], ["C", 0.3308, 0.4956, 0.0145], ["C", 0.4979, 0.8295, 0.0136], ["C", 0.4972, 0.33, 0.0148], ["C", 0.6661, 0.6619, 0.0142], ["C", 0.8328, 0.9944, 0.0135], ["C", 0.6625, 0.1602, 0.0151], ["C", 0.8298, 0.4938, 0.0148], ["C", 0.999, 0.8299, 0.0115], ["C", 0.9976, 0.3291, 0.015], ["Si", 0.1664, 0.6662, 0.0568], ["Si", 0.3333, 0.9997, 0.0569], ["Si", 0.1663, 0.1662, 0.0563], ["Si", 0.3331, 0.4994, 0.0571], ["Si", 0.5, 0.8333, 0.0568], ["Si", 0.4997, 0.3333, 0.0573], ["Si", 0.6673, 0.6663, 0.0569], ["Si", 0.8342, 0.9992, 0.0566], ["Si", 0.666, 0.1657, 0.0574], ["Si", 0.8331, 0.4995, 0.0572], ["Si", 0.0004, 0.8336, 0.0557], ["Si", 0.0001, 0.3332, 0.0573], ["C", 0.1667, 0.5, 0.0715], ["C", 0.3333, 0.8333, 0.0715], ["C", 0.1667, 1.0, 0.0715], ["C", 0.3333, 0.3333, 0.0715], ["C", 0.5, 0.6667, 0.0715], ["C", 0.5, 0.1667, 0.0715], ["C", 0.6667, 0.5, 0.0715], ["C", 0.8333, 0.8333, 0.0715], ["C", 0.6667, 1.0, 0.0715], ["C", 0.8333, 0.3333, 0.0715], ["C", 0.0, 0.6667, 0.0715], ["C", 0.0, 0.1667, 0.0715], ["Si", 0.1667, 0.5, 0.1147], ["Si", 0.3333, 0.8333, 0.1147], ["Si", 0.1667, 1.0, 0.1147], ["Si", 0.3333, 0.3333, 0.1147], ["Si", 0.5, 0.6667, 0.1147], ["Si", 0.5, 0.1667, 0.1147], ["Si", 0.6667, 0.5, 0.1147], ["Si", 0.8333, 0.8333, 0.1147], ["Si", 0.6667, 1.0, 0.1147], ["Si", 0.8333, 0.3333, 0.1147], ["Si", 0.0, 0.6667, 0.1147], ["Si", 0.0, 0.1667, 0.1147], ["C", 0.1667, 0.6667, 0.129], ["C", 0.3333, 0.0, 0.129], ["C", 0.1667, 0.1667, 0.129], ["C", 0.3333, 0.5, 0.129], ["C", 0.5, 0.8333, 0.129], ["C", 0.5, 0.3333, 0.129], ["C", 0.6667, 0.6667, 0.129], ["C", 0.8333, 0.0, 0.129], ["C", 0.6667, 0.1667, 0.129], ["C", 0.8333, 0.5, 0.129], ["C", 0.0, 0.8333, 0.129], ["C", 0.0, 0.3333, 0.129], ["Si", 0.1667, 0.6667, 0.172], ["Si", 0.3333, 0.0, 0.172], ["Si", 0.1667, 0.1667, 0.172], ["Si", 0.3333, 0.5, 0.172], ["Si", 0.5, 0.8333, 0.172], ["Si", 0.5, 0.3333, 0.172], ["Si", 0.6667, 0.6667, 0.172], ["Si", 0.8333, 0.0, 0.172], ["Si", 0.6667, 0.1667, 0.172], ["Si", 0.8333, 0.5, 0.172], ["Si", 0.0, 0.8333, 0.172], ["Si", 0.0, 0.3333, 0.172], ["C", 1.0, 0.5, 0.1862], ["C", 0.1667, 0.8333, 0.1862], ["C", 0.0, 0.0, 0.1862], ["C", 0.1667, 0.3333, 0.1862], ["C", 0.3333, 0.6667, 0.1862], ["C", 0.3333, 0.1667, 0.1862], ["C", 0.5, 0.5, 0.1862], ["C", 0.6667, 0.8333, 0.1862], ["C", 0.5, 1.0, 0.1862], ["C", 0.6667, 0.3333, 0.1862], ["C", 0.8333, 0.6667, 0.1862], ["C", 0.8333, 0.1667, 0.1862], ["Si", 1.0, 0.5, 0.2293], ["Si", 0.1667, 0.8333, 0.2293], ["Si", 0.0, 0.0, 0.2293], ["Si", 0.1667, 0.3333, 0.2293], ["Si", 0.3333, 0.6667, 0.2293], ["Si", 0.3333, 0.1667, 0.2293], ["Si", 0.5, 0.5, 0.2293], ["Si", 0.6667, 0.8333, 0.2293], ["Si", 0.5, 1.0, 0.2293], ["Si", 0.6667, 0.3333, 0.2293], ["Si", 0.8333, 0.6667, 0.2293], ["Si", 0.8333, 0.1667, 0.2293], ["C", 0.1667, 0.6667, 0.2437], ["C", 0.3333, 0.0, 0.2437], ["C", 0.1667, 0.1667, 0.2437], ["C", 0.3333, 0.5, 0.2437], ["C", 0.5, 0.8333, 0.2437], ["C", 0.5, 0.3333, 0.2437], ["C", 0.6667, 0.6667, 0.2437], ["C", 0.8333, 0.0, 0.2437], ["C", 0.6667, 0.1667, 0.2437], ["C", 0.8333, 0.5, 0.2437], ["C", 0.0, 0.8333, 0.2437], ["C", 0.0, 0.3333, 0.2437], ["H", 0.1667, 0.6667, 0.2681], ["H", 0.3333, 0.0, 0.2681], ["H", 0.1667, 0.1667, 0.2681], ["H", 0.3333, 0.5, 0.2681], ["H", 0.5, 0.8333, 0.2681], ["H", 0.5, 0.3333, 0.2681], ["H", 0.6667, 0.6667, 0.2681], ["H", 0.8333, 0.0, 0.2681], ["H", 0.6667, 0.1667, 0.2681], ["H", 0.8333, 0.5, 0.2681], ["H", 0.0, 0.8333, 0.2681], ["H", 0.0, 0.3333, 0.2681], ["O", 0.3048, 0.5723, 0.9081], ["Zr", 0.9846, 0.5812, 0.8712], ["O", 0.2733, 0.1375, 0.9026], ["O", 0.3293, 0.6528, 0.9623], ["Zr", 0.6636, 0.6847, 0.8219], ["O", 0.9935, 0.1525, 0.7929], ["Zr", 0.3308, 0.9078, 0.6967], ["Zr", 0.6847, 0.0026, 0.9358], ["O", 0.2351, 0.3539, 0.8304], ["O", 0.4517, 0.6913, 0.8412], ["O", 0.1692, 0.6953, 0.7085], ["Zr", 0.7799, 0.2769, 0.6982], ["O", 0.1538, 0.337, 0.9625], ["O", 0.8752, 0.3295, 0.7933], ["O", 0.8232, 0.1571, 0.9646], ["O", 0.8387, 0.6694, 0.6606], ["Zr", 0.4989, 0.6349, 0.9309], ["Zr", 0.8009, 0.4671, 0.9355], ["Zr", 0.5806, 0.9484, 0.7503], ["Zr", 0.372, 0.5426, 0.7654], ["O", 0.3477, 0.5607, 0.7205], ["O", 0.6365, 0.1327, 0.9112], ["O", 0.1795, 0.0836, 0.8321], ["O", 0.6017, 0.6133, 0.7783], ["Zr", 0.0658, 0.0973, 0.9141], ["O", 0.6893, 0.8481, 0.7328], ["Zr", 0.9494, 0.0129, 0.8276], ["Zr", 0.6271, 0.4431, 0.8685], ["O", 0.6372, 0.6008, 0.7162], ["O", 0.7683, 0.1433, 0.7349], ["Sn", 0.7969, 0.1968, 0.879], ["O", 0.0196, 0.9729, 0.8771], ["O", 0.8009, 0.372, 0.8531], ["Zr", 0.6758, 0.2401, 0.8132], ["Sn", 0.2253, 0.8728, 0.7842], ["O", 0.3502, 0.9313, 0.8261], ["O", 0.026, 0.0214, 0.662], ["O", 0.6356, 0.0843, 0.849], ["O", 0.5226, 0.5492, 0.8918], ["O", 0.1915, 0.827, 0.9615], ["O", 0.4812, 0.8521, 0.7095], ["O", 0.3422, 0.1626, 0.963], ["O", 0.5129, 0.8238, 0.9161], ["O", 0.3638, 0.356, 0.7725], ["Zr", 0.4548, 0.1529, 0.9274], ["O", 0.8197, 0.6313, 0.9619], ["O", 0.777, 0.6094, 0.8414], ["O", 0.1715, 0.3447, 0.6635], ["O", 0.504, 0.2473, 0.8445], ["O", 0.4738, 0.9988, 0.6615], ["Zr", 0.4068, 0.1894, 0.7463], ["O", 0.9335, 0.1861, 0.8477], ["O", 0.6673, 0.8332, 0.6608], ["O", 0.6575, 0.8174, 0.9623], ["O", 0.4633, 0.7697, 0.7808], ["O", 0.6697, 0.3341, 0.6601], ["O", 0.0101, 0.5122, 0.6622], ["O", 0.9924, 0.3865, 0.7169], ["Zr", 0.3602, 0.2588, 0.8132], ["O", 0.16, 0.8338, 0.6622], ["Zr", 0.9685, 0.6719, 0.6943], ["O", 0.2651, 0.0811, 0.7801], ["O", 0.9092, 0.3743, 0.9069], ["O", 0.8037, 0.479, 0.7073], ["O", 0.1575, 0.4443, 0.776], ["O", 0.3463, 0.9522, 0.9013], ["Zr", 0.3, 0.7861, 0.9283], ["O", 0.9811, 0.4803, 0.963], ["O", 0.9453, 0.7727, 0.7296], ["O", 0.8242, 0.1824, 0.6628], ["O", 0.0054, 0.0099, 0.9585], ["O", 0.8458, 0.0638, 0.9055], ["Zr", 0.1066, 0.4357, 0.9285], ["O", 0.5918, 0.3494, 0.9109], ["O", 0.6287, 0.0493, 0.792], ["O", 0.496, 0.4769, 0.8366], ["O", 0.2468, 0.0322, 0.7126], ["O", 0.0921, 0.7767, 0.8564], ["O", 0.8601, 0.8331, 0.7942], ["O", 0.4952, 0.996, 0.9613], ["Zr", 0.9764, 0.2493, 0.7533], ["O", 0.1275, 0.5127, 0.8523], ["O", 0.7292, 0.8897, 0.8365], ["O", 0.5127, 0.5197, 0.6617], ["Zr", 0.3372, 0.5094, 0.8633], ["O", 0.4949, 0.5019, 0.9632], ["Zr", 0.5195, 0.8969, 0.8258], ["Zr", 0.0504, 0.3607, 0.8191], ["Zr", 0.2212, 0.9817, 0.866], ["O", 0.6512, 0.3116, 0.9641], ["O", 0.5479, 0.2703, 0.7848], ["Zr", 0.1727, 0.5126, 0.6926], ["O", 0.3409, 0.6626, 0.6623], ["O", 0.4012, 0.9763, 0.7473], ["O", 0.3849, 0.3172, 0.7137], ["O", 0.0819, 0.1897, 0.7265], ["O", 0.3481, 0.198, 0.66], ["O", 0.5758, 0.2307, 0.7151], ["O", 0.8214, 0.574, 0.897], ["Sn", 0.7753, 0.7409, 0.7522], ["Zr", 0.1824, 0.1592, 0.6913], ["O", 0.1247, 0.2974, 0.9006], ["Zr", 0.5487, 0.7135, 0.6946], ["Zr", 0.5799, 0.4126, 0.6927], ["O", 0.1076, 0.6358, 0.9109]]}, "definitions": "The barrier for holes is the channel's valence edge less the insulator's, and that for electrons is the insulator's conduction edge less the channel's. By our own rule, the glass's valence edge passes over one filled level for every 20 anions, which in oxides usually puts it 0.2 to 0.7 eV under the highest, and with nitrogen can put it further. Its conduction edge passes over up to as many empty levels that are spread over fewer than ten atoms.", "run_times": ["r²SCAN and HSE06 on the channel's crystal (8 atoms): 8 s on 16 vCPUs (Intel Xeon).", "melt, quench and vibrations of the glass with PET-MAD, 6 runs (99 atoms): 1,696 to 2,419 s each on 4 vCPUs (AMD EPYC).", "r²SCAN relaxation of the glass in the DFT code, 6 runs (99 atoms): 115 to 508 s each on 16 vCPUs (AMD EPYC, Intel Xeon).", "levels of the glass in the DFT code, once with HSE06 and twice with dielectric-dependent PBE0, 6 runs (99 atoms): 220 to 436 s each on 16 vCPUs (AMD EPYC, Intel Xeon).", "melt and quench of the insulator on the channel with PET-MAD, 10 runs (273 atoms): 1,148 to 1,526 s each on 16 vCPUs (AMD EPYC).", "r²SCAN relaxation of the stack in the DFT code, 10 runs (369 atoms): 301 to 759 s each on 16 vCPUs (Intel Xeon)."]}